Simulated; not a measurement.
{"formula": "AgAuF3", "space_group": "P2_1/c", "property": "refractive index and optical absorption", "method": {"name": "r²SCAN by independent particles, moved to HSE06's gap, without excitons, local fields, phonons or spin–orbit coupling", "program": "dft", "known_error": "In our tests on 54 crystals with direct gaps over 1.2 eV, it missed the refractive index measured below the gap by 3% on average, while Abbe numbers were about a quarter too high, and absorption near the edge was often only half the measured."}, "notes": ["If p, d or f levels of Au form a band edge, spin–orbit coupling mixes them, which can brighten a weak or forbidden transition, though not one that parity forbids, and can shrink the spread between polarisations.", "The onsets share the error of HSE06's gap. In our one test on a compound with trivalent Cu, Ag or Au, the mixed-valent AgO, HSE06's gap was a few tenths of an eV narrower than the measured one, though it often overstates other metals' gaps between d levels.", "Coordinates of k are in the reciprocal axes of the conventional cell.", "The remaining notes are on the crystal's structure and ground state.", "r²SCAN puts Cu's and Ag's filled d levels too high, so such a compound's gap is typically 1 to 2 eV too narrow, and can close."], "values": {"refractive_index_at_long_wavelengths": 2.25, "electronic_permittivity": 5.07, "refractive_index_at_589_nm": 2.74, "refractive_index_at_589_nm_by_polarisation": {"along b": 2.4, "along a": 2.8, "perpendicular to the ab plane": 2.98}, "birefringence_at_long_wavelengths": 0.306, "birefringence_at_589_nm": 0.582, "abbe_number": null, "onset_of_direct_absorption_at_1_per_μm_eV": 2.26, "onset_above_band_gap_eV": 0.19, "onset_of_direct_absorption_at_10_per_μm_eV": 2.39, "direct_absorption_at_589_nm_per_μm": 0, "efficiency_of_an_ideal_solar_cell_0.5_μm_thick_by_direct_absorption_percent": 15.8}, "structure": {"cell": {"a": 6.719, "b": 3.324, "c": 13.888, "beta": 107.95}, "sites": [["Ag", "4e", 0.1261, 0.1409, 0.1464], ["Au", "4e", 0.3853, 0.1817, 0.4218], ["F", "4e", 0.1481, 0.2363, 0.4757], ["F", "4e", 0.1873, 0.0044, 0.7984], ["F", "4e", 0.3944, 0.6389, 0.1427]], "relaxed_in": "r²SCAN", "starting_structure": "a calculated one from the Alexandria database"}, "ground_state": {"method": "r²SCAN", "program": "dft", "energy_above_hull_meV_per_atom": 39, "magnetic_order": "none"}, "notes_on_the_results": {"notes": ["Every transition is moved up by 1.09 eV, which makes the least direct gap 2.22 eV, as in HSE06. The band gap in HSE06 is 2.07 eV, and without phonons nothing is absorbed between the two.", "The transition across r²SCAN's least direct gap, at the zone-boundary point k = (0.5, 0, 0), is weak: its Kane energy 2|p|²/m is 0.02 eV, as a mean over polarisations. That is summed over the 2 transitions within about 0.03 eV of the lowest. The first transition at that point whose mean Kane energy is 1 eV or more lies 2.05 eV higher.", "Some polarisation reaches 1 per μm at 2.24 eV, and at 2.33 eV all of them do, a spread of 0.09 eV. The first polarisation lies along b and the last at 52° from a, 90° apart.", "Up to 9 eV, the mean ε₂, smoothed by 0.1 eV, has peaks of 6.8 at 2.6 eV, 4.8 at 5.0 eV and 3.3 at 6.9 eV.", "The mean index rises by 0.2513 from 656 to 486 nm, for an Abbe number of 6.9, which doesn't count, since the crystal absorbs at or near those wavelengths.", "Sunlight (AM1.5G) offers 13.0 mA/cm² above the band gap of 2.07 eV, of which a film 500 nm thick on a mirror, with no reflection at its front, absorbs 9.7 by direct transitions. With only the radiative loss of a perfect absorber with that gap, a film's efficiency would be 15.8%.", "In hindsight, the test on AgO probably shows no error of HSE06's."]}, "run_times": {"this_property": ["HSE06 single point with band energies (20 atoms, 56 k-points, bands at 6 k-points): 45 s on 16 vCPUs (AMD EPYC).", "r²SCAN single point with independent-particle optics (20 atoms, 70 k-points, 181 bands, k·p interpolation between the k-points): 98 s on 4 vCPUs (AMD EPYC).", "r²SCAN single point with independent-particle optics (20 atoms, 70 k-points, 1 k-point for the optics, 27 empty bands): 39 s on 4 vCPUs (AMD EPYC).", "Together these used 21 vCPU-minutes."]}}